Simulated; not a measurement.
{"step": "Al(CH2CHCH2)(CH3)2* → Al(CH3)2* + CH2CHCH2*", "face": "IrAl(110)", "about": "Part of a network of reactions for the thermal atomic layer deposition of IrAl on itself. The slab was cut from the crystal at rev-vdW-DF2's lattice (a = 3.006 Å), and is 6.5 Å thick, with its lowest 50% of atoms held and Al and Ir outermost. In rev-vdW-DF2 it had the lowest surface energy, by only 1 to 3%, of 8 endings of 5 low-index faces that aren't polar, each in its smallest cell, at chemical potentials midway between those of the film's equilibria with its two neighbouring solids. In rev-vdW-DF2's tests of this slab with Cl, CO and an adatom, a finer k-mesh than the energies' moved an energy of adsorption by up to 0.04 eV (2.2%), a wider cell (where the site was the same) by 0.02 eV (1.0%), and more held layers by 0.08 eV (4.1%), where the percentages are of those energies' mean size.", "method": "Plane-wave PAW DFT in our DFT code. rev-vdW-DF2 made the structures and vibrations, from starts that learned potentials proposed, and r²SCAN+rVV10, optB88-vdW and RPBE are single points on those structures. optB88-vdW is close kin to rev-vdW-DF2, so their agreement shows little, and RPBE has no dispersion, so it binds large fragments too weakly. A star marks what is adsorbed. Each fragment is alone in its cell on a clean face, where a film that grows is crowded and rough. Energies are electronic, with no zero-point energy unless they say so. The slab is Al32Ir32, with its lowest 32 atoms held, in a cell of 1.02 nm² by 25 Å, with a dipole correction. Its k-mesh is 2×2 shifted for structures and 3×3 for energies, which are extrapolated from a Gaussian smearing of 0.2 eV. Each energy had a search for lower electronic states. rev-vdW-DF2's also tested for a magnet, and the other methods have spin only where it found one. Wavenumbers are with the slab held still, so by the reduced mass the stretch of a bond to one of its atoms is too low, by up to about half where that atom is much the lighter. Reactants and products are each at their lowest found, and apart, from runs that aren't among those timed here. Free molecules and solids were relaxed in rev-vdW-DF2 too, in cells and meshes of their own, and each method has one cutoff for them and the slab. Atoms count as bonded within 1.22 times the sum of their covalent radii plus 0.1 Å, and hollows of different stacking aren't told apart.", "search": "The learned potential PET-MAD began 32 scans, and refined the lowest, which it also tried at 24 other places. Another learned potential climbed from 32 copies of the lowest tops. DFT tried 1 of the lowest paths, and a lower one may exist. Moves between sites and conformers are taken to be faster than the step. One calculator jumped between all these structures, which is the likely cause of any warning on its trajectory's energy.", "known_errors": ["Against 15 barriers of small molecules on Ru, Rh, Ir and NiAl, derived from measurements (three are those of functionals that match molecular beams, one of them RPBE), the mean absolute error was 0.41 eV (46% of the mean size) in rev-vdW-DF2, 0.50 (55%) in r²SCAN+rVV10, 0.35 (39%) in optB88-vdW and 0.16 (18%) in RPBE. On average rev-vdW-DF2 put the 7 from the gas 0.56 eV (77%) too low, the 5 splittings on the surface 0.29 eV (31%) too low and the 3 recombinations 0.28 eV (22%) too high. In rev-vdW-DF2, 29 differences between them of over 0.2 eV (0.87 on average) were 58% off, and 86% had the right sign. So rev-vdW-DF2 missed our pass mark (0.2 eV and 25%, with differences under 50% off and 85% right in sign). RPBE met it. Trends between faces are barely tested. No measured case had a halogen, a precursor or a large ligand, or was on Mo or a silicide.", "In all 26 whole reactions that were checked against tabulated enthalpies (of metal halides, carbonyls and RuO₄), all four methods put the way from the gaseous precursor to the film too far uphill, by a mean 1.6 to 1.9 eV a molecule (47% to 57% of the mean size). Their spread doesn't show this error, and how it's shared among the steps is unknown.", "A random 162 steps were searched again on PET-MAD alone, about three times as hard and from another seed. In rev-vdW-DF2 its top was over 0.1 eV lower (about 14% of a typical barrier) in 24, and that much higher in 11. Only 10 of the lower ones were converged saddles that lead to the products, and those were at most 0.5 eV lower.", "As a test of the program alone, VASP made r²SCAN+rVV10 single points on the same structures for 1099 steps of smaller fragments without spin. Its barriers differed from our DFT code's by a mean 0.004 eV (0.6% of their mean size), and by at most 0.03."], "outcome": "The top is a saddle that was converged on DFT's forces, with a negative curvature along its mode. DFT relaxations from its two sides gave the structures before and after it. Those could stop at 0.05 eV/Å, so either may be a shelf and no true minimum.", "top_above_the_reactants_eV": {"rev-vdW-DF2": 0.43, "r²SCAN+rVV10": 0.4, "optB88-vdW": 0.47, "RPBE": 0.51, "range": "0.11 eV, 24% of their mean size (0.07 eV without RPBE)"}, "top_above_the_free_molecule_eV": {"rev-vdW-DF2": -2.39, "r²SCAN+rVV10": -2.83, "optB88-vdW": -2.17, "RPBE": -0.8, "range": "2.03 eV, 99% of their mean size (0.66 eV without RPBE)", "signs": "agree"}, "reaction_energy_eV": {"rev-vdW-DF2": -0.34, "r²SCAN+rVV10": -0.35, "optB88-vdW": -0.28, "RPBE": -0.46, "range": "0.18 eV, 50% of their mean size (0.07 eV without RPBE)", "signs": "agree"}, "rates": {"about": "By transition-state theory, at kT/h over the highest in free energy of the top and the two sides, with no tunnelling, diffusion or count of equivalent paths. Where two fragments meet, a constant is per site, and is to be multiplied by both coverages. The adsorbate's atoms vibrate harmonically on a rigid slab, with imaginary modes and those under 50 cm⁻¹ raised to that, which understates the entropy of what is loosely bound.", "°C": [200, 300, 400], "forward": {"rev-vdW-DF2_zero_point_change_to_the_top_eV": -0.04, "rev-vdW-DF2_prefactor_over_the_top_at_300_°C_per_s": "9.4e+12", "log10_rate_constant_per_s": {"rev-vdW-DF2": [8.8, 9.6, 10.1], "r²SCAN+rVV10": [9.1, 9.8, 10.3], "optB88-vdW": [8.3, 9.2, 9.8], "RPBE": [7.9, 8.8, 9.5], "range": [1.2, 1.0, 0.8], "range_without_RPBE": [0.8, 0.6, 0.5]}}, "backward": {"rev-vdW-DF2_zero_point_change_to_the_top_eV": -0.05, "rev-vdW-DF2_prefactor_over_the_top_at_300_°C_per_s": "9.5e+11", "log10_rate_constant_per_s": {"rev-vdW-DF2": [4.4, 5.7, 6.7], "r²SCAN+rVV10": [4.5, 5.9, 6.8], "optB88-vdW": [4.6, 5.9, 6.8], "RPBE": [2.2, 3.9, 5.1], "range": [2.4, 2.0, 1.7], "range_without_RPBE": [0.2, 0.2, 0.1]}}, "from_the_gas": {"about": "Of an ideal gas that is trapped at every collision, and then either leaves or takes this step, on 15 sites a nm².", "collisions_per_site_and_s_at_10_Pa": [8200.0, 7400.0, 6800.0], "log10_chance_per_collision": {"rev-vdW-DF2": [0.0, 0.0, 0.0], "r²SCAN+rVV10": [0.0, 0.0, 0.0], "optB88-vdW": [0.0, 0.0, 0.0], "RPBE": [0.0, -0.4, -1.1], "range": [0.0, 0.4, 1.1], "range_without_RPBE": [0.0, 0.0, 0.0]}}}, "in_rev-vdW-DF2": {"apart": {"Al(CH2CHCH2)(CH3)2*": "Al to 1 Al and 2 Ir; C to 1 Ir (×3)", "Al(CH3)2*": "Al to 2 Al and 2 Ir; C to 1 Ir", "CH2CHCH2*": "C to 1 Ir (×3)"}, "along_the_path": {"before": {"eV_against_the_top_on_the_structures_mesh": -0.45, "parting_Al1–C2_Å": 2.1, "bonded": "Al to 1 Al and 2 Ir; C to 1 Al; C to 1 Ir (×3)"}, "top": {"eV_against_the_top_on_the_structures_mesh": 0.0, "parting_Al1–C2_Å": 3.01, "bonded": "Al to 2 Al and 2 Ir; C to 1 Al; C to 1 Ir (×3)"}, "after": {"eV_against_the_top_on_the_structures_mesh": -0.59, "parting_Al1–C2_Å": 4.3, "bonded": "Al to 2 Al and 2 Ir; C to 1 Ir (×4)"}}, "at_the_top": {"bonds_to_the_slab_Å": {"Al1–Ir(s)": [2.39, 2.56], "Al1–Al(s)": [2.81, 2.93], "C2–Al(s)": [2.14], "C5–Ir(s)": [2.21], "C7–Ir(s)": [2.21], "C14–Ir(s)": [2.23]}, "own_bonds_Å": {"C2–C5": 1.49, "C5–C7": 1.43, "Al1–C10": 1.96, "Al1–C14": 2.47}, "bader_charge_e": 0.3, "bader_charges_e": {"Al1": 2.04, "C2": -0.54, "C5": -0.1, "C7": -0.15, "C10": -0.72, "C14": -0.32}, "work_function_eV": {"clean": 5.22, "with_it": 4.3}, "d_band_centre_of_the_bonded_atoms_when_clean_eV": -1.69, "largest_move_of_a_slab_atom_Å": 0.28, "wavenumbers_cm-1": "129i 60 92 97 119 129 158 174 187 214 243 288 310 379 408 442 474 510 628 647 670 723 769 798 885 917 957 960 999 1141 1167 1179 1212 1320 1374 1392 1399 1402 1424 1435 2802 2884 2918 2928 2934 2971 2980 2987 2999 3025 3048", "structure_Å": "Al1 0.00 0.00 1.83; C2 2.21 -2.04 1.95; H3 2.47 -3.12 2.05; H4 1.53 -1.83 2.79; C5 3.45 -1.20 1.92; H6 3.32 -0.17 2.27; C7 4.77 -1.76 1.98; H8 4.87 -2.80 2.29; H9 5.56 -1.11 2.36; C10 0.07 0.39 3.75; H11 -0.79 1.03 4.00; H12 0.04 -0.48 4.40; H13 0.98 0.97 3.97; C14 -1.41 -2.01 2.14; H15 -0.51 -2.34 2.70; H16 -1.95 -1.28 2.77; H17 -2.06 -2.90 2.10; Al(s) -1.92 1.12 -0.08; Al(s) 1.58 -1.44 -0.01; Ir(s) -1.11 -1.43 0.01; Ir(s) 0.72 1.05 -0.19; Ir(s) 4.26 -1.39 -0.13"}}, "notes": ["No barrier was sought between the gas and its adsorbed state."], "run_times": ["a search for a fragment's poses with the learned potential PET-MAD (81 atoms): 1,230 s on 16 vCPUs (Intel Xeon).", "a search for a step's saddles with the learned potential PET-MAD (81 atoms): 854 s on 16 vCPUs (AMD EPYC).", "rev-vdW-DF2 search for a saddle and its ends in our DFT code, with the learned potential PET-MAD choosing the steps (81 atoms): 341 s on 16 vCPUs (AMD EPYC).", "rev-vdW-DF2 relaxation of a slab in our DFT code (64 atoms): 18 s on 16 vCPUs (AMD EPYC).", "rev-vdW-DF2 single point on a slab in our DFT code, with a search for lower electronic states, 3 runs (64 to 81 atoms): 13 to 182 s each on 16 vCPUs (AMD EPYC).", "r²SCAN+rVV10 single point on a slab in our DFT code, with a search for lower electronic states, 2 runs (64 to 81 atoms): 79 to 96 s each on 16 vCPUs (AMD EPYC).", "optB88-vdW single point on a slab in our DFT code, with a search for lower electronic states, 2 runs (64 to 81 atoms): 30 to 34 s each on 16 vCPUs (AMD EPYC).", "RPBE single point on a slab in our DFT code, with a search for lower electronic states, 2 runs (64 to 81 atoms): 19 to 25 s each on 16 vCPUs (AMD EPYC).", "searches for saddles and their ends with a learned potential, and not DFT (81 atoms): 27 s on one shared H100.", "rev-vdW-DF2 force constants of an adsorbate by finite differences in our DFT code, 3 runs (81 atoms): 487 to 879 s each on 16 vCPUs (AMD EPYC, Intel Xeon)."]}